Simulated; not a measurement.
{"formula": "CsCuGaF6", "space_group": "Imma", "property": "electric field gradients and quadrupole couplings", "method": {"name": "r²SCAN+U (U = 3 eV on Cu)", "program": "dft", "known_error": "In our tests on 74 crystals, none a known magnet or with a U, 83 quadrupole couplings lay typically 10% from the measured ones, but small ones can be far off, and in four salts with nearly degenerate d orbitals Fe's Mössbauer splittings were mostly 1.6 to 3 times too large."}, "notes": ["The gradients are for atoms at rest. Vzz is the tensor's principal value of largest size. A coupling is the size of eQVzz/h, for the isotope's tabulated quadrupole moment Q (Stone, IAEA, INDC(NDS)-0833, 2021). A site's number counts its element's sites in the structure's order.", "The gradients are those of the magnetic state, whose order, uneven filling of the orbitals or slight distortion can give a site a gradient or an asymmetry that the structure's symmetry forbids. Where it makes a site's atoms differ, the largest is given. An NQR line leaves out the hyperfine field of that order, which would split it.", "The remaining notes are on the crystal's structure and ground state.", "In our tests on five chlorides and bromides, the gap in r²SCAN with a U was up to 1.5 eV too narrow. We have tested no fluoride, whose gap may be several eV too narrow.", "r²SCAN+U can choose the wrong magnetic order, or give one to a crystal that really has none."], "caution": "The crystal's structure or ground state is in some doubt; see the notes after the results.", "values": {"sites": {"Cs": {"Vzz_1e21_V_per_m2": 3.54, "asymmetry": 0.27, "isotope": "133Cs", "quadrupole_coupling_size_MHz": 0.294, "highest_NQR_line_MHz": 0.062}, "Cu": {"Vzz_1e21_V_per_m2": 29.6, "asymmetry": 0.04, "Vzz_axis": "towards a neighbouring F", "isotope": "63Cu", "quadrupole_coupling_size_MHz": 158, "highest_NQR_line_MHz": 78.8}, "Ga": {"Vzz_1e21_V_per_m2": 5.41, "asymmetry": 0.06, "isotope": "69Ga", "quadrupole_coupling_size_MHz": 22.4, "highest_NQR_line_MHz": 11.2}, "F1": {"Vzz_1e21_V_per_m2": 12.3, "asymmetry": 0.41}, "F2": {"Vzz_1e21_V_per_m2": 11.6, "asymmetry": 0.24}, "F3": {"Vzz_1e21_V_per_m2": 10.1, "asymmetry": 0.34}}}, "structure": {"cell": {"a": 7.05, "b": 7.393, "c": 10.458}, "sites": [["Cs", "4e", 0, 0.25, 0.6225], ["Cu", "4c", 0.25, 0.25, 0.25], ["Ga", "4a", 0, 0, 0], ["F", "4e", 0, 0.25, 0.317], ["F", "4e", 0, 0.25, 0.9445], ["F", "16j", 0.1897, 0.0447, 0.1208]], "relaxed_in": "r²SCAN+U (U = 3 eV on Cu)", "starting_structure": "a calculated one from the Materials Project"}, "ground_state": {"method": "r²SCAN+U", "program": "dft", "energy_above_hull_meV_per_atom": 0, "magnetic_order": "antiferromagnetic"}, "notes_on_the_results": {"notes": ["Among the atoms of Cu, Vzz lies along 2 different directions.", "By Löwdin's projections, Cu's d orbitals hold 9.13 electrons, and dxy + dx²−y² − (dxz + dyz)/2 − dz² is +0.82, with z along the axis of Vzz. These counts move charge from anions to cations, so they compare only between sites with like neighbours, and to about 0.03 electron. A positive imbalance makes Vzz more positive, but uneven p orbitals, which aren't counted, often outweigh it.", "The remaining notes are on the crystal's structure and ground state.", "The electrons with a U may settle in several states, and this is the lowest that a search found in this cell."]}, "run_times": {"this_property": ["r²SCAN+U single point with electric field gradients (18 atoms, 144 k-points, spin-polarised): 37 s on 16 vCPUs (Intel Xeon).", "r²SCAN+U single point (18 atoms, 144 k-points, spin-polarised): 60 s on 16 vCPUs (Intel Xeon).", "Together these used 26 vCPU-minutes."]}}